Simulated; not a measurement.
{"formula": "La3AuSi3", "space_group": "Imm2", "property": "orbital make-up of the electronic states", "method": {"name": "r²SCAN, with Löwdin's projections of the states", "program": "our DFT code", "known_error": "In our tests on 61 crystals, our DFT code and VASP agreed within 0.05 eV on a centre and 1 point on a share nine times in ten, but another choice of orbitals often changes a share by 10 to 60% of itself, and typically moves a centre by 0.1 eV, or by 0.3 for an early metal's d and 0.7 for a metal's p."}, "notes": ["Our DFT code projects the states on free atoms' orbitals, made orthogonal by Löwdin's method, and our own script averages over energy, so counts and shares are approximate.", "A shell's centre is the mean energy of the middle 80% of its filled states, over all its element's atoms, and its marks are the means around their 10% and 90% points. Its count includes its share of the bonds, so a formally empty shell has one too.", "Energies are from the Fermi level, and states are counted down to −12 eV, or −17 for La 5d and Si 3p. A shell may have gaps between its marks, so its centre is a mean and needn't be a level. Weight in a distant band can pull a mark far out, and the centre too.", "Densities of states are of both spins, and are converged to about 5%, except beside narrow peaks and in dips. Those at the Fermi level are averaged over about 0.1 eV, so beside a steep edge they take in its tail.", "The rest of the states lies in shells that aren't named, such as most elements' outer s, or in no orbital, as between the atoms. Most metals' empty p shells aren't projected on, so their neighbours' counts and shares take in part of that weight.", "The d shell of La is wide enough to take in part of the neighbours' states, so its weight in the filled states and at the Fermi level can be too high.", "The f shell of La is empty in the free atom, so its count is mixed in from other states, and its weight in the filled states and at the Fermi level depends much on the projection.", "These states are calculated without spin–orbit coupling, which would split Au 5d.", "The remaining notes are on the crystal's structure and ground state.", "r²SCAN can give a metal moments that are too large, or that the real one lacks, and can choose the wrong order."], "structure": {"cell": {"a": 4.17, "b": 4.453, "c": 18.867}, "sites": [["La", "2a", 0, 0, 0], ["La", "2a", 0, 0, 0.3709], ["La", "2b", 0, 0.5, 0.6805], ["Au", "2b", 0, 0.5, 0.2482], ["Si", "2a", 0, 0, 0.5466], ["Si", "2a", 0, 0, 0.8244], ["Si", "2b", 0, 0.5, 0.1185]], "relaxed_in": "r²SCAN", "starting_structure": "a calculated one, made by putting other elements into a structure from the Materials Project or the Crystallography Open Database and relaxing it with the learned potential PET-OMat"}, "values": {"filled_shells": {"La 5d": {"electrons_per_atom": 2.2, "centre_eV": -2.02, "lower_mark_eV": -6.8, "upper_mark_eV": -0.3}, "La 4f": {"electrons_per_atom": 0.1, "centre_eV": -1.65, "lower_mark_eV": -5.5, "upper_mark_eV": -0.2}, "Au 5d": {"electrons_per_atom": 9.5, "centre_eV": -5.36, "lower_mark_eV": -6.5, "upper_mark_eV": -4.1}, "Si 3p": {"electrons_per_atom": 2.9, "centre_eV": -2.58, "lower_mark_eV": -6.4, "upper_mark_eV": -0.8}}, "states_at_the_fermi_level_per_eV_per_atom": 0.47, "mean_states_per_eV_per_atom_in_ranges_from_the_fermi_level": {"−1.5 to 0 eV": 0.69, "−0.3 to 0 eV": 0.6, "0 to 0.3 eV": 0.57, "0 to 1.5 eV": 0.6}, "shares_at_the_fermi_level_percent": {"La 5d": 63, "Si 3p": 17, "La 4f": 6, "Au 5d": 2, "the rest": 12}, "states_at_the_fermi_level_per_eV_per_atom_of_its_element": {"La 5d": 0.69, "La 4f": 0.066, "Au 5d": 0.069, "Si 3p": 0.19}}, "ground_state": {"method": "r²SCAN", "program": "our DFT code", "energy_above_hull_meV_per_atom": 28, "magnetic_order": "antiferromagnetic"}, "notes_on_the_results": {"notes": ["Within 1.5 eV of the Fermi level the density of states, per eV and atom and averaged over about 0.1 eV, is highest (0.98) at −0.85 eV. It stays above half of that from −1.73 to −0.63 eV, which reaches beyond those 1.5 eV. Within 1.5 eV of the Fermi level it is lowest (0.39) at +0.95 eV."]}, "run_times": {"this_property": ["Our DFT code, r²SCAN single point with density of states (14 atoms, 216 k-points, 960-point k-mesh for the density of states, spin-polarised): 2.5 min on 16 vCPUs (AMD EPYC)."]}}